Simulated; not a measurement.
{"formula": "Au3Zn7", "space_group": "C2/m", "property": "relaxed structure and formation energy", "method": {"name": "r²SCAN", "program": "our DFT code", "known_error": "On alloys and other crystals with few anions or none in our tests, it missed measured formation enthalpies by 0.05 eV per atom and volumes by 1.5% on average. Its competing phases and elements may have used any of our builds. Put on one zero, their energies agreed within 0.13 meV per atom in nine of ten, but about one magnetic run in fifty ended in another state."}, "notes": ["A learned potential took the relaxation's first steps, and DFT finished it. No distortion of lower symmetry was looked for, except any that an order of spins or orbitals brings, so the crystal may be unstable against one.", "The values with spin–orbit coupling rest on a further run, with no atom moved. All the others leave it out. In our tests on six compounds, our DFT code and VASP differed by 0.01 eV per atom on average in the coupling's effect on the formation energy.", "The hull is built from a list of measured and predicted phases of these elements, in the same method. Most of those were relaxed by a learned potential and then loosely by DFT, which in a few left the potential's cell as it was.", "In our tests the cohesive energies of 22 transition metals missed by 0.4 eV per atom on average, and a compound carries its elements' errors in proportion.", "The states at the Fermi level are averaged over about 0.1 eV.", "A label such as Au1 counts that element's sites, in the structure's order.", "The formation energy is relative to fcc Au and hcp Zn.", "Our list of phases has no other structure of this formula, so none was compared."], "structure": {"cell": {"a": 14.173, "b": 3.933, "c": 5.543, "beta": 103.52}, "sites": [["Au", "2a", 0, 0, 0], ["Au", "4i", 0.1968, 0, 0.6241], ["Zn", "2c", 0, 0, 0.5], ["Zn", "4i", 0.1989, 0, 0.1083], ["Zn", "4i", 0.3979, 0, 0.6948], ["Zn", "4i", 0.4036, 0, 0.2024]], "relaxed_in": "r²SCAN", "before_relaxation": {"source": "a calculated one from the Alexandria database", "space_group": "C2/m", "cell": {"a": 14.149, "b": 4.042, "c": 5.673, "beta": 103.95}, "sites": [["Au", "2a", 0, 0, 0], ["Au", "4i", 0.197, 0, 0.6267], ["Zn", "2c", 0, 0, 0.5], ["Zn", "4i", 0.1991, 0, 0.1097], ["Zn", "4i", 0.3979, 0, 0.693], ["Zn", "4i", 0.4042, 0, 0.2017]]}}, "values": {"formation_energy_eV_per_atom": -0.149, "energy_above_hull_meV_per_atom": 42, "cohesive_energy_eV_per_atom": 2.21, "band_gap_eV": 0.0, "states_at_fermi_level_per_eV_per_atom": 0.23, "unenhanced_sommerfeld_coefficient_mJ_per_K2_per_mol_of_atoms": 0.55, "density_g_per_cm3": 11.59, "volume_Å3_per_atom": 15.02, "magnetic_order": "none", "formation_energy_with_spin_orbit_eV_per_atom": -0.159, "band_gap_with_spin_orbit_eV": 0.0, "states_at_fermi_level_with_spin_orbit_per_eV_per_atom": 0.23, "dimensions_of_bonding": 3, "is_polar": false, "nearest_neighbours_Å": {"Au–Zn": 2.68, "Zn–Zn": 2.72}, "neighbours": {"Au1": "12 Zn (2 at 2.74, 6 at 2.77 and 4 at 2.78 Å) [cuboctahedron]", "Au2": "10 Zn at 2.68 to 2.87 Å and 2 Au at 3.00 Å [cuboctahedron]", "Zn1": "4 Au (2 at 2.71 and 2 at 2.77 Å) and 8 Zn (4 at 2.72 and 4 at 2.80 Å) [cuboctahedron]", "Zn2": "5 Au at 2.68 to 2.87 Å and 7 Zn at 2.76 to 2.87 Å [cuboctahedron]", "Zn3": "7 Zn at 2.74 to 2.80 Å and 5 Au (4 at 2.77 and 1 at 2.78 Å) [cuboctahedron]", "Zn4": "8 Zn at 2.72 to 2.83 Å and 4 Au (2 at 2.73 and 2 at 2.78 Å) [cuboctahedron]"}, "lowest_mixture_of_other_formulas": [{"formula": "AuZn3", "space_group": "Pm-3n", "share_of_atoms": 0.667, "formation_energy_eV_per_atom": -0.18, "structure_is_from": "the Materials Project"}, {"formula": "Au2Zn3", "space_group": "Cmcm", "share_of_atoms": 0.333, "formation_energy_eV_per_atom": -0.211, "structure_is_from": "Alexandria"}], "energy_above_that_mixture_meV_per_atom": 42}, "notes_on_the_results": {"notes": ["The relaxed crystal is itself among the listed phases, one from Alexandria.", "No lower state came from starting with parallel spins."]}, "run_times": {"relaxation_and_ground_state": ["The learned potential PET-MAD, first guess at the structure, which DFT may not use (10 atoms): 12 s on 4 vCPUs (AMD EPYC).", "Our DFT code, r²SCAN single point, 2 runs (10 atoms): 14 s (240 k-points, light settings) and 15 s (72 k-points, spin-polarised) on 4 vCPUs (AMD EPYC).", "Our DFT code, r²SCAN single point, 3 runs (10 atoms): from 8 s (240 k-points, spin-polarised, light settings) to 11 s (648 k-points) on 16 vCPUs (AMD EPYC), summing to 27 s.", "Our DFT code, r²SCAN relaxation, 2 runs (10 atoms): 17 s (240 k-points, 9 steps) and 21 s (648 k-points, 5 steps) on 16 vCPUs (AMD EPYC).", "Our DFT code, r²SCAN single point with band energies (10 atoms, 336 k-points, bands at 431 k-points): 15 s on 16 vCPUs (AMD EPYC).", "Our DFT code, r²SCAN single point with density of states (10 atoms, 144 k-points, 1,152-point k-mesh for the density of states): 14 s on 16 vCPUs (AMD EPYC).", "Our DFT code, r²SCAN+SOC single point with density of states (10 atoms, 144 k-points, 1,152-point k-mesh for the density of states): 44 s on 16 vCPUs (AMD EPYC).", "Together these used 40 vCPU-minutes."]}}